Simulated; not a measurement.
{"formula": "Tl2Te3O7", "space_group": "P-1", "property": "effective masses", "method": {"name": "r²SCAN without spin–orbit coupling or phonons, as the bare bands' conductivity masses, averaged over each edge's carriers at 300 K", "program": "The DFT code and BoltzTraP2 26.3.1", "known_error": "In our tests against HSE06 with spin–orbit coupling, r²SCAN's mean masses were 8% off for the electrons of 12 semiconductors and 13% off for the holes of nine, which were mostly too light."}, "notes": ["A carrier's mass is the harmonic mean over directions.", "The distance to the next band is the least at one k-point, among the states within 0.1 eV of the edge.", "Spin–orbit coupling on its heavy atoms can change the masses markedly.", "Coordinates of k are in the reciprocal axes of the conventional cell.", "The remaining notes are on the crystal's structure and ground state.", "The gap in r²SCAN is typically 20 to 30% too narrow, by our tests."], "structure": {"cell": {"a": 6.881, "b": 7.507, "c": 10.036, "alpha": 92.34, "beta": 108.75, "gamma": 113.09}, "sites": [["Tl", "2i", 0.1132, 0.3522, 0.1719], ["Tl", "2i", 0.2964, 0.5448, 0.5661], ["Te", "2i", 0.1309, 0.8529, 0.232], ["Te", "2i", 0.264, 0.0134, 0.6638], ["Te", "2i", 0.4882, 0.7104, 0.9843], ["O", "2i", 0.0517, 0.9691, 0.3669], ["O", "2i", 0.1081, 0.7431, 0.6294], ["O", "2i", 0.1544, 0.647, 0.32], ["O", "2i", 0.2354, 0.6543, 0.032], ["O", "2i", 0.3242, 0.0334, 0.8673], ["O", "2i", 0.349, 0.4009, 0.8782], ["O", "2i", 0.4428, 0.0379, 0.3097]], "relaxed_in": "r²SCAN", "starting_structure": "a calculated one from the Materials Project"}, "values": {"electron_mass_mₑ": 0.86, "electron_masses_by_direction_mₑ": {"at 11° from [01−1]": 0.54, "at 25° from [011]": 0.76, "at 17° from a": 3.4}, "electron_density_of_states_mass_mₑ": 1.3, "effective_density_of_conduction_states_at_300_K_per_cm3": 3.6e+19, "conduction_bottom_at": "zone-boundary point k = (0.5, 0, 0)", "distance_to_the_next_conduction_band_eV": 0.21, "hole_mass_mₑ": 2.1, "hole_masses_by_direction_mₑ": {"at 21° from [1−10]": 1.4, "at 10° from c": 2.2, "at 16° from [110]": 4.3}, "hole_density_of_states_mass_mₑ": 3.6, "effective_density_of_valence_states_at_300_K_per_cm3": 1.7e+20, "valence_top_at": "near k = (−0.64, 0.3, 0.16)", "distance_to_the_next_valence_band_eV": 0.01}, "ground_state": {"method": "r²SCAN", "program": "dft", "energy_above_hull_meV_per_atom": 0, "magnetic_order": "none"}, "run_times": {"this_property": ["r²SCAN single point with band energies, 5 runs (24 atoms, 24 k-points): from 21 s (bands at 62 k-points) to 46 s (bands at 290 k-points) on 16 vCPUs (AMD EPYC), summing to 3.0 min.", "r²SCAN single point with band energies (24 atoms, 24 k-points, bands at 1 k-point): 22 s on 4 vCPUs (AMD EPYC).", "BoltzTraP2, band interpolation and Boltzmann transport (24 atoms, 6 bands, 582 irreducible k-points): 5 s on 4 vCPUs (AMD EPYC).", "Together these used 49 vCPU-minutes."]}}